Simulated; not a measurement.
{"formula": "Sr2CaUO6", "space_group": "P2_1/c", "property": "Seebeck coefficient against doping and temperature", "of": {"carriers": "holes"}, "method": {"name": "Boltzmann equation at a constant relaxation time, on HSE06's bands with spin–orbit coupling, as our own script fitted them to its levels and r²SCAN's", "program": "The DFT code and BoltzTraP2 26.3.1", "known_error": "In our only tests with gaps over 1 eV in r²SCAN, on three oxides and TiCoSb, whose gaps reach 2.2 eV, it fell short of all 14 measured coefficients, typically by a third. Our checks add no k-points between the lines that a note describes, so a value can occasionally be off by several times what they show, above all where many bands cross near an edge, as in a supercell."}, "notes": ["Each mass is that of one parabolic band with as many holes and the same conductivity or Seebeck coefficient.", "The values without an axis are for grains of all orientations side by side. In so low a symmetry the axes are the conductivity's principal ones, which are found anew at each doping and temperature.", "While one sign of carrier conducts, the coefficient depends on how the relaxation time changes with energy, and not on its length. The second set of values has scattering in proportion to the density of states, which in doped crystals missed measurements by more, nearly always falling short, and sometimes had the wrong sign.", "Doping only moves the Fermi level in the static crystal's bands, which is crude at 10²¹ per cm³. Phonon drag and polarons are left out, and whether the crystal can be so doped or so heated isn't calculated.", "The remaining notes are on the crystal's structure and ground state.", "Where empty 5f levels set the gap, that in r²SCAN can be far narrower than a hybrid functional's, and we haven't tested it against measurement.", "With spin–orbit coupling a gap in r²SCAN is usually too narrow, so it needn't be nearer the real one than the gap without."], "caution": "Some of these results are doubtful; see the notes after them.", "structure": {"cell": {"a": 5.929, "b": 6.087, "c": 10.301, "beta": 124.89}, "sites": [["Sr", "4e", 0.2343, 0.0482, 0.7475], ["Ca", "2a", 0, 0, 0], ["U", "2d", 0.5, 0, 0.5], ["O", "4e", 0.1678, 0.1888, 0.4509], ["O", "4e", 0.2523, 0.72, 0.4393], ["O", "4e", 0.3688, 0.0425, 0.2655]], "relaxed_in": "r²SCAN", "starting_structure": "a calculated one from the Materials Project"}, "values": {"net_doping_per_cm3": [1e+18, 1e+19, 1e+20, 1e+21], "seebeck_coefficient_microvolt_per_K": {"300 K": [699, 501, 306, 129], "600 K": [775, 577, 378, 183], "900 K": [812, 614, 415, 218]}, "seebeck_coefficient_with_scattering_by_density_of_states_microvolt_per_K": {"300 K": [618, 420, 226, 64], "600 K": [720, 522, 324, 135], "900 K": [775, 577, 379, 185]}, "seebeck_coefficient_by_axis_microvolt_per_K": {"best conducting": {"300 K": [698, 500, 305, 124], "600 K": [770, 572, 374, 192], "900 K": [819, 621, 422, 224]}, "second": {"300 K": [702, 504, 310, 139], "600 K": [783, 585, 387, 177], "900 K": [807, 608, 410, 212]}, "third": {"300 K": [696, 498, 303, 123], "600 K": [770, 572, 374, 178], "900 K": [809, 610, 412, 214]}}, "conductivity_over_relaxation_time_1e18_per_ohm_m_s": {"300 K": [0.0069, 0.069, 0.67, 5.3], "600 K": [0.0038, 0.038, 0.38, 3.3], "900 K": [0.0026, 0.025, 0.25, 2.3]}, "conductivity_over_relaxation_time_by_axis_1e18_per_ohm_m_s": {"best conducting": {"300 K": [0.0078, 0.078, 0.76, 6.0], "600 K": [0.0043, 0.042, 0.42, 3.7], "900 K": [0.0029, 0.029, 0.29, 2.7]}, "second": {"300 K": [0.0072, 0.072, 0.69, 5.6], "600 K": [0.0042, 0.042, 0.42, 3.6], "900 K": [0.0028, 0.028, 0.27, 2.5]}, "third": {"300 K": [0.0056, 0.056, 0.54, 4.3], "600 K": [0.003, 0.03, 0.3, 2.6], "900 K": [0.002, 0.02, 0.2, 1.8]}}, "fermi_level_below_the_valence_band_top_eV": {"300 K": [-0.15, -0.09, -0.03, 0.05], "600 K": [-0.37, -0.25, -0.13, 0.0], "900 K": [-0.6, -0.43, -0.25, -0.06]}, "conductivity_mass_in_electron_masses": {"300 K": [4.1, 4.1, 4.2, 5.3], "600 K": [7.3, 7.4, 7.5, 8.6], "900 K": [11, 11, 11, 12]}, "seebeck_mass_in_electron_masses": {"300 K": [4.9, 4.9, 5.0, 5.0], "600 K": [4.4, 4.4, 4.4, 4.1], "900 K": [3.9, 3.9, 3.9, 3.7]}, "highest_power_factor_over_relaxation_time_1e10_W_per_m_K2_s": {"300 K": 9.6, "600 K": 11, "900 K": 11}, "doping_at_that_power_factor_per_cm3": {"300 K": 6e+20, "600 K": 9e+20, "900 K": 1e+21}, "seebeck_coefficient_at_that_power_factor_microvolt_per_K": {"300 K": 171, "600 K": 192, "900 K": 218}, "gap_of_these_bands_eV": 3.83}, "ground_state": {"method": "r²SCAN", "program": "dft", "energy_above_hull_meV_per_atom": 0, "magnetic_order": "none"}, "notes_on_the_results": {"notes": ["Those differ slightly, which adds to the error of any difference between the runs, and can by itself fail a check.", "The bands are r²SCAN's, corrected by a fit to HSE06's own levels at 38 k-points. Near the edges the fit misses a point that is left out of it by about 1 meV, on average.", "The bands have a gap of 3.83 eV, against a gap of 2.18 eV in r²SCAN with spin–orbit coupling. HSE06 places f bands only roughly, so these results would be unreliable if the narrow f bands of U lay near a band edge, which this calculation doesn't tell.", "Within 0.3 eV of their top, the valence bands have maxima at the zone-boundary point k = (0.5, 0.5, −0.5) (one valley), at Γ (one valley), at the zone-boundary point k = (0.5, 0.5, −0.5) (one valley, 0.09 eV lower), at the zone-boundary point k = (0, 0, 0.5) (one valley, 0.14 eV lower) and further off at other points. Here k is in the reciprocal axes of the conventional cell. Valleys with a barrier of under 15 meV between them count as one. Where two bands cross, the interpolation can make the crossing look like a valley.", "The sums count the calculated bands' states within 1.2 eV of the band edges, with BoltzTraP2's limit on the Fermi function's argument (fd._FD_XMAX) set to 60. For the second set, our script finds the mean squared velocity at each energy in bins of 0.005 meV, on up to eight randomly shifted k-meshes.", "BoltzTraP2 interpolated the bands from 253 k-points that symmetry leaves distinct, and misses further points near the edges by about 1 meV. The crystal's lattice planes lie up to 8.4 Å apart, so each k-point near a band edge was put on a line of 12 across the zone, at right angles to those planes. As a check, the sums were repeated with lines of half as many, and with a Fourier series that is smoother from one line to the next, each time with other random shifts. That changes the given tables of Seebeck coefficients and conductivities by 4% or less, with a coefficient's size taken as at least 86 μV/K and at most 500.", "The highest power factor is sought among the dopings of 10¹⁷ to 10²¹ per cm³ that give the coefficient the carriers' own sign, and leave the Fermi level within 0.5 eV of the gap. At 900 K it is still rising at one of those limits."]}, "run_times": {"this_property": ["r²SCAN+SOC single point with band energies, 3 runs (20 atoms, 36 k-points): from 17 s (bands at 8 k-points) to 44 s (bands at 55 k-points) on 16 vCPUs (AMD EPYC), summing to 89 s.", "Gaussian-process model of a hybrid's correction to the bands, 3 runs: 1 to 2 s each on 4 vCPUs (Intel Xeon), summing to 4 s.", "HSE06+SOC single point with band energies, 3 runs (20 atoms, 18 k-points, light settings): from 12 min (bands at 9 k-points) to 18 min (bands at 12 k-points) on 32 vCPUs (AMD EPYC), summing to 43 min.", "r²SCAN+SOC single point with band energies, 3 runs (20 atoms, 36 k-points): from 2.6 min (bands at 67 k-points) to 7.5 min (bands at 66 k-points) on 16 vCPUs (Intel Xeon), summing to 17 min.", "BoltzTraP2, band interpolation and Boltzmann transport, 3 runs (20 atoms, 19 bands): from 16 s to 22 s (both of those: 253 irreducible k-points) on 4 vCPUs (AMD EPYC), summing to 59 s.", "BoltzTraP2, band interpolation and search for valleys (20 atoms, 19 bands, 59 irreducible k-points): 4 s on 4 vCPUs (AMD EPYC).", "Together these used 28 vCPU-hours."]}}